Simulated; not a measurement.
{"formula": "Sr3CrN4", "space_group": "Pbca", "property": "refractive index and optical absorption", "method": {"name": "r²SCAN by independent particles, moved to HSE06's gap, without excitons, local fields, phonons or spin–orbit coupling", "program": "dft", "known_error": "In our tests on 54 crystals with direct gaps over 1.2 eV, it missed the refractive index measured below the gap by 3% on average, while Abbe numbers were about a quarter too high, and absorption near the edge was often only half the measured."}, "notes": ["The onsets share the error of HSE06's gap. In our tests on eight compounds of Cr, Fe, Co or Ni without moments, HSE06's gap was always wider than the measured one, by 0.5 to 2.3 eV, about as much as it lay above plain r²SCAN's.", "The remaining notes are on the crystal's structure and ground state.", "The gap in r²SCAN is typically 20 to 30% too narrow, by our tests."], "values": {"refractive_index_at_long_wavelengths": 2.4, "electronic_permittivity": 5.75, "refractive_index_at_589_nm": 2.61, "refractive_index_at_589_nm_by_polarisation": {"along a": 2.59, "along b": 2.61, "along c": 2.64}, "birefringence_at_long_wavelengths": 0.05, "birefringence_at_589_nm": 0.055, "abbe_number": null, "onset_of_direct_absorption_at_1_per_μm_eV": 2.7, "onset_above_band_gap_eV": 0.14, "onset_of_direct_absorption_at_10_per_μm_eV": 2.87, "direct_absorption_at_589_nm_per_μm": 0, "efficiency_of_an_ideal_solar_cell_0.5_μm_thick_by_direct_absorption_percent": 9.3}, "structure": {"cell": {"a": 9.559, "b": 11.228, "c": 10.17}, "sites": [["Sr", "8c", 0.0292, 0.1061, 0.1279], ["Sr", "8c", 0.1275, 0.6443, 0.0272], ["Sr", "8c", 0.1971, 0.114, 0.7188], ["Cr", "8c", 0.1957, 0.1117, 0.4016], ["N", "8c", 0.0694, 0.011, 0.3464], ["N", "8c", 0.1205, 0.221, 0.497], ["N", "8c", 0.1886, 0.5338, 0.5024], ["N", "8c", 0.2143, 0.6728, 0.2692]], "relaxed_in": "r²SCAN", "starting_structure": "a measured one from the Crystallography Open Database"}, "ground_state": {"method": "r²SCAN", "program": "dft", "energy_above_hull_meV_per_atom": 0, "magnetic_order": "none"}, "notes_on_the_results": {"notes": ["Every transition is moved up by 0.70 eV, which makes the least direct gap 2.56 eV, as in HSE06. That is also its band gap.", "The transition across r²SCAN's least direct gap, at Γ, is weak: its Kane energy 2|p|²/m is 0.10 eV, as a mean over polarisations (0.00 along a, 0.29 along b and 0.00 along c). That is summed over the 2 transitions within about 0.03 eV of the lowest. The first transition at that point whose mean Kane energy is 1 eV or more lies 0.41 eV higher.", "Some polarisation reaches 1 per μm at 2.59 eV, and at 2.70 eV all of them do, a spread of 0.11 eV. By axis, it is first reached at 2.70 eV along a, 2.59 eV along b and 2.70 eV along c.", "Up to 10 eV, the mean ε₂, smoothed, has peaks of 5.5 at 3.5 eV, 5.7 at 5.0 eV and 7.6 at 6.5 eV.", "The mean index rises by 0.2814 from 656 to 486 nm, for an Abbe number of 5.7, which doesn't count, since the crystal absorbs at or near those wavelengths.", "Sunlight (AM1.5G) offers 5.5 mA/cm² above the band gap of 2.56 eV, of which a film 500 nm thick on a mirror, with no reflection at its front, absorbs 4.5. With only the radiative loss of a perfect absorber with that gap, a film's efficiency would be 9.3%."]}, "run_times": {"this_property": ["HSE06 single point with band energies (64 atoms, 4 k-points, bands at 4 k-points): 65 s on 32 vCPUs (AMD EPYC).", "r²SCAN single point with independent-particle optics, 2 runs (64 atoms, 3×3×3 k-mesh): 95 s (1 k-point for the optics, 256 empty bands) and 24 min (378 empty bands) on 16 vCPUs (AMD EPYC).", "Together these used 7.3 vCPU-hours."]}}